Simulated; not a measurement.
{"formula": "La4Ni3O10", "space_group": "I4/mmm", "property": "orbital make-up of the electronic states", "method": {"name": "r²SCAN+U (U = 2.4 eV on Ni), with Löwdin's projections of the states", "program": "our DFT code", "known_error": "In our tests on eleven compounds of Cr to Ni, VASP's U, which acts on other orbitals than our DFT code's, gave the d states 1 to 9 points more of the valence edge, in one made the lowest empty state another band's, and moved the d states' centre up by up to 0.4 eV and the anion's p down by up to 0.6 in the five where those were compared, while another choice of orbitals often changes a share by 10 to 60% of itself."}, "notes": ["Our DFT code projects the states on free atoms' orbitals, made orthogonal by Löwdin's method, and our own script averages over energy, so counts and shares are approximate.", "A shell's centre is the mean energy of the middle 80% of its filled states, over all its element's atoms, and its marks are the means around their 10% and 90% points. Its count includes its share of the bonds, so a formally empty shell has one too.", "What a shell has below the lowest energy that is counted, as in the 2s bands of N, O and F, is left out, so its count can be short.", "Energies are from the Fermi level, and states are counted down to −12 eV. A shell may have gaps between its marks, so its centre is a mean and needn't be a level. Weight in a distant band can pull a mark far out, and the centre too.", "The U lowers the filled states of the shell that it acts on and raises the empty ones, so these figures depend on its size.", "Densities of states are of both spins, and are converged to about 5%, except beside narrow peaks and in dips. Those at the Fermi level are averaged over about 0.1 eV, so beside a steep edge they take in its tail.", "The rest of the states lies in shells that aren't named, such as most elements' outer s, or in no orbital, as between the atoms. Most metals' empty p shells aren't projected on, so their neighbours' counts and shares take in part of that weight.", "The d shell of La is wide enough to take in part of the neighbours' states, so its weight in the filled states and at the Fermi level can be too high.", "The f shell of La is empty in the free atom, so its count is mixed in from other states, and its weight in the filled states and at the Fermi level depends much on the projection.", "The remaining notes are on the crystal's structure and ground state.", "A measured crystal that otherwise matches it is reported with a distortion to a lower symmetry, which the calculated one lacks.", "A real form can lie above another if it is made at high pressure or temperature. DFT can also misrank two forms, as r²SCAN puts rutile above anatase, and hcp Co above bcc.", "r²SCAN+U can choose the wrong magnetic order, or give one to a crystal that really has none."], "caution": "The crystal's structure or ground state is in some doubt; see the notes after the results.", "values": {"filled_shells": {"La 5d": {"electrons_per_atom": 1.1, "centre_eV": -3.61, "lower_mark_eV": -5.7, "upper_mark_eV": -1.8}, "La 4f": {"electrons_per_atom": 0.2, "centre_eV": -2.7, "lower_mark_eV": -5.1, "upper_mark_eV": -1.5}, "Ni 3d": {"electrons_per_atom": 8.1, "centre_eV": -3.92, "lower_mark_eV": -6.2, "upper_mark_eV": -1.6}, "O 2p": {"electrons_per_atom": 4.9, "centre_eV": -3.25, "lower_mark_eV": -5.8, "upper_mark_eV": -1.5}}, "states_at_the_fermi_level_per_eV_per_atom": 0.1, "mean_states_per_eV_per_atom_in_ranges_from_the_fermi_level": {"−1.5 to 0 eV": 0.28, "−0.3 to 0 eV": 0.084, "0 to 0.3 eV": 0.088, "0 to 1.5 eV": 0.076}, "shares_at_the_fermi_level_percent": {"O 2p": 63, "Ni 3d": 30, "La 4f": 1, "La 5d": 1, "the rest": 5}, "states_at_the_fermi_level_per_eV_per_atom_of_its_element": {"La 5d": 0.003, "La 4f": 0.004, "Ni 3d": 0.17, "O 2p": 0.11}}, "structure": {"cell": {"a": 3.845, "c": 27.942}, "sites": [["La", "4e", 0, 0, 0.3017], ["La", "4e", 0, 0, 0.433], ["Ni", "2a", 0, 0, 0], ["Ni", "4e", 0, 0, 0.1397], ["O", "4c", 0, 0.5, 0], ["O", "4e", 0, 0, 0.0682], ["O", "4e", 0, 0, 0.2165], ["O", "8g", 0, 0.5, 0.1392]], "relaxed_in": "r²SCAN+U (U = 2.4 eV on Ni)", "starting_structure": "a calculated one from the Materials Project"}, "ground_state": {"method": "r²SCAN+U", "program": "our DFT code", "energy_above_hull_meV_per_atom": 12, "magnetic_order": "ferromagnetic", "kind_of_order_is_decided_in_this_method": false}, "notes_on_the_results": {"notes": ["Within 1.5 eV of the Fermi level the density of states, per eV and atom and averaged over about 0.1 eV, is highest (1.31) at the lower end of that range. Within 1.5 eV of the Fermi level it is lowest (0.036) at the upper end of that range.", "The remaining notes are on the crystal's structure and ground state.", "The crystal lies 12 meV per atom above another structure of this formula, a measured one (COD 1521522) in space group Cmce.", "The magnetic order is undecided, since the lowest states are too close to rank with confidence.", "The Ni ions lie on a symmetry axis and, by a rough count from the net moment, may have their d level partly filled, and no run started from a Jahn–Teller distortion that alternates from ion to ion. So r²SCAN+U could have missed a gap that needs such a distortion, or an order of the orbitals or charges.", "The electrons with a U may settle in several states, and this is the lowest that a search found in this cell.", "The crystal comes out as a metal with its U, which suits insulators: a U favours moments, and an order of charges or orbitals that would open a gap can be missed."]}, "run_times": {"this_property": ["Our DFT code, r²SCAN+U single point with density of states (17 atoms, 9×9×9 k-mesh, 17×17×17 k-mesh for the density of states, spin-polarised): 2.7 min on 16 vCPUs (AMD EPYC)."]}}